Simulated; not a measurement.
{"formula": "SrEr2O4", "space_group": "Pnma", "property": "electronic permittivity and Born charges", "method": {"name": "HSE06 perturbation theory, with the ions held, on the structure from r²SCAN", "program": "our DFT code", "known_error": "In our tests of HSE06 on 19 crystals without moments, the electronic permittivity was typically 2% from the measured one, and at worst 35% too low, but no tested crystal had 4f in the core."}, "notes": ["The indices and the reflectance, at normal incidence, hold well below the gap and above the vibrations, and the polarisability is by Clausius and Mossotti's relation. A single permittivity is a mean over directions, and the single index and the reflectance follow from the mean electronic permittivity. The principal indices are listed lowest first, and the birefringence is their spread.", "Tensors have x along a and y in the plane of a and b, and a Born tensor is that of the atom at its site's listed position, with a row for each direction of the field. An element's sites are numbered in the structure's order.", "The structure's stability wasn't tested in HSE06.", "The remaining notes are on the crystal's structure and ground state.", "Er is calculated as trivalent, with its 4f electrons held in the core, so their moment and levels are left out. Its PAW file is pslibrary's, regenerated with an added f projector that was set by agreement with VASP.", "The gap in r²SCAN is usually too narrow, but the 4f levels that are left out, above all Pr's and Tb's, can really lie inside a wide gap, and make the real one narrower still."], "caution": "Some of these results are doubtful; see the notes after them.", "values": {"electronic_permittivity": 3.68, "refractive_index": 1.92, "principal_refractive_indices": [1.896, 1.917, 1.939], "birefringence": 0.044, "reflectance_below_the_gap": 0.099, "electronic_polarisability_Å3_per_formula_unit": 11.2, "electronic_permittivity_tensor": [[3.59, 0, 0], [0, 3.76, 0], [0, 0, 3.67]], "born_charges_e": [{"site": "Sr", "mean": 2.48, "tensor": [[2.62, 0, 0.06], [0, 2.37, 0], [0.06, 0, 2.45]]}, {"site": "Er1", "mean": 3.73, "tensor": [[3.39, 0, -0.16], [0, 3.89, 0], [-0.08, 0, 3.91]]}, {"site": "Er2", "mean": 3.67, "tensor": [[3.45, 0, -0.22], [0, 4.07, 0], [-0.13, 0, 3.5]]}, {"site": "O1", "mean": -2.46, "tensor": [[-2.32, 0, -0.02], [0, -2.62, 0], [0.09, 0, -2.43]]}, {"site": "O2", "mean": -2.48, "tensor": [[-2.83, 0, -0.05], [0, -2.6, 0], [-0.05, 0, -2.01]]}, {"site": "O3", "mean": -2.45, "tensor": [[-2.32, 0, 0.02], [0, -2.58, 0], [-0.01, 0, -2.45]]}, {"site": "O4", "mean": -2.49, "tensor": [[-1.98, 0, 0.38], [0, -2.53, 0], [0.51, 0, -2.95]]}]}, "structure": {"cell": {"a": 9.999, "b": 3.366, "c": 11.805}, "sites": [["Sr", "4c", 0.247, 0.25, 0.1502], ["Er", "4c", 0.0756, 0.25, 0.388], ["Er", "4c", 0.0777, 0.25, 0.8903], ["O", "4c", 0.0746, 0.25, 0.5768], ["O", "4c", 0.2893, 0.25, 0.828], ["O", "4c", 0.3762, 0.25, 0.52], ["O", "4c", 0.4837, 0.25, 0.2835]], "relaxed_in": "r²SCAN", "starting_structure": "a calculated one from the Materials Project"}, "ground_state": {"method": "r²SCAN", "program": "our DFT code", "energy_above_hull_meV_per_atom": 0, "magnetic_order_without_4f_moments": "none"}, "notes_on_the_results": {"notes": ["The field's k-mesh was a little too coarse. So HSE06's response is corrected by two thirds of the change that r²SCAN shows from that mesh to a converged one, since HSE06's electronic permittivity changed by about that share in our tests. Uncorrected, the mean electronic permittivity is 3.64."]}, "run_times": {"this_property": ["Our DFT code, HSE06 single point (28 atoms, 6 k-points): 56 s on 16 vCPUs (AMD EPYC).", "Our DFT code, HSE06 DFPT permittivity and Born charges with their ground state (28 atoms, 6 k-points): 8.2 min on 16 vCPUs (AMD EPYC).", "Our DFT code, r²SCAN DFPT permittivity and Born charges with their ground state, 2 runs (28 atoms): 52 s (6 k-points) and 6.5 min (24 k-points, 160-point k-mesh for the field's response in a reduced basis) on 16 vCPUs (AMD EPYC).", "Together these used 4.4 vCPU-hours."]}}